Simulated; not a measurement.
{"formula": "Zr2Ni2AlBi", "space_group": "I-42d", "property": "refractive index and optical absorption", "method": {"name": "r²SCAN by independent particles, moved to HSE06's gap, without excitons, local fields, phonons or spin–orbit coupling", "program": "dft", "known_error": "In our tests on 54 crystals with direct gaps over 1.2 eV, it missed the refractive index measured below the gap by 3% on average, while Abbe numbers were about a quarter too high, and absorption near the edge was often only half the measured."}, "notes": ["If p, d or f levels of Bi form a band edge, spin–orbit coupling mixes them, which can brighten a weak or forbidden transition, though not one that parity forbids.", "The onsets share the error of HSE06's gap. In our tests on eight compounds of Cr, Fe, Co or Ni without moments, HSE06's gap was always wider than the measured one, by 0.5 to 2.3 eV, about as much as it lay above plain r²SCAN's.", "The remaining notes are on the crystal's structure and ground state.", "In an intermetallic compound, boride, carbide or silicide of a transition metal, the gap in r²SCAN can be too wide as well as too narrow."], "values": {"refractive_index_at_long_wavelengths": 4.62, "electronic_permittivity": 21.4, "refractive_index_at_589_nm": 4.73, "refractive_index_at_589_nm_by_polarisation": {"across c": 4.65, "along c": 4.89}, "birefringence_at_long_wavelengths": 0.027, "birefringence_at_589_nm": 0.242, "abbe_number": null, "onset_of_direct_absorption_at_1_per_μm_eV": 0.8, "onset_above_band_gap_eV": 0.13, "onset_of_direct_absorption_at_10_per_μm_eV": 1.29, "direct_absorption_at_589_nm_per_μm": 47, "efficiency_of_an_ideal_solar_cell_0.5_μm_thick_by_direct_absorption_percent": 20.1}, "structure": {"cell": {"a": 6.09, "c": 12.172}, "sites": [["Zr", "8c", 0, 0, 0.2425], ["Ni", "8d", 0.2361, 0.25, 0.125], ["Al", "4a", 0, 0, 0], ["Bi", "4b", 0, 0, 0.5]], "relaxed_in": "r²SCAN", "starting_structure": "a calculated one from the Open Quantum Materials Database"}, "ground_state": {"method": "r²SCAN", "program": "dft", "energy_above_hull_meV_per_atom": 0, "magnetic_order": "none"}, "notes_on_the_results": {"notes": ["Every transition is moved down by 0.02 eV, which makes the least direct gap 0.67 eV, as in HSE06. That is also its band gap.", "The transition across r²SCAN's least direct gap, at Γ, is weak: its Kane energy 2|p|²/m is 0.03 eV, as a mean over polarisations (0.04 across c and 0.00 along c). That is summed over the 3 transitions within about 0.03 eV of the lowest. The first transition at that point whose mean Kane energy is 1 eV or more lies 1.57 eV higher.", "The polarisations' onsets lie close together: their spread, from where one reaches 1 per μm to where all do, is 0.04 eV.", "Up to 8 eV, the mean ε₂, smoothed, has a peak of 25 at 3.1 eV.", "Light of 589 nm lies above the direct gap, so the index there is the real part of a complex one, which we haven't tested and which can change fast with the wavelength. The mean index doesn't rise from 656 nm to 486, where it is 4.92 and 4.58, so it has no Abbe number.", "Sunlight (AM1.5G) offers 61.1 mA/cm² above the band gap of 0.67 eV, of which a film 500 nm thick on a mirror, with no reflection at its front, absorbs 55.0. With only the radiative loss of a perfect absorber with that gap, a film's efficiency would be 20.1%."]}, "run_times": {"this_property": ["HSE06 single point with band energies (12 atoms, 75 k-points, bands at 7 k-points): 63 s on 16 vCPUs (AMD EPYC).", "r²SCAN single point with independent-particle optics, 2 runs (12 atoms, 147 k-points): 41 s (1 k-point for the optics, 57 empty bands) and 8.6 min (85 empty bands) on 4 vCPUs (AMD EPYC).", "Together these used 54 vCPU-minutes."]}}